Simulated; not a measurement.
{"formula": "Sr2Ag4Ga3Sn", "space_group": "P-4m2", "property": "optical response and colour of a metal", "method": {"name": "r²SCAN", "program": "dft", "known_error": "In our tests on 21 metals, its reflectance near 633 nm missed the measured one by 4 percentage points in the median, but by 19 to 28 in copper, TiN and AuAl₂, and in an earlier test by 38 in VN."}, "notes": ["The spectrum is that of independent particles, without local fields or spin–orbit coupling. The free electrons' damping isn't calculated, but taken as 0.1 eV. The transitions between bands are smeared by 0.1 eV, and their lifetimes, which would smooth peaks and dips, are left out.", "A reflectance is a flat surface's at normal incidence, and the colour is that of its mirror reflection in daylight. They and ε are means over polarisations. The film is free-standing and has that mean ε, and the sunlight is AM1.5G. The sphere is far smaller than the wavelength, and a value for a range is a mean over photon energy. The dip is the lowest clear local minimum from 390 to 750 nm, and its place is only rough.", "r²SCAN puts the filled d bands of Ag too high, so any transitions from them begin too low, in a true metal by some tenths of an eV.", "The lowest plasmon is taken as the first energy at which ε₁ rises through zero with an ε₂ under 2, or under 5 if that zero is sharp. The strongest peak of energy loss can lie far higher. Over 8 eV ε₁ often grazes zero, so the plasmon can be many eV wide, and another zero could have counted. Its energy hasn't been tested against measurement."], "values": {"unscreened_plasma_energy_of_free_electrons_eV": 4.97, "least_unscreened_plasma_energy_over_polarisations_eV": 2.11, "polarisation_of_plasmon_and_onset": "across c", "lowest_plasmon_eV": 11.36, "interband_onset_eV": null, "reflectance_percent": {"450 nm": 61, "550 nm": 68, "633 nm": 72, "650 nm": 72}, "permittivity_at_633_nm": {"ε1": -14, "ε2": 13}, "dip_in_reflectance": {"wavelength_nm": 390, "reflectance_percent": 39}, "interband_ε2": {"0.5 eV": 80, "0.75 eV": 53, "1 eV": 32, "1.25 eV": 31, "1.5 eV": 23, "2 eV": 12, "3 eV": 4.7, "5 eV": 4.6}, "plasmonic_quality_−ε1/ε2_at_633_nm": 1.1, "colour_CIELAB": {"L*": 86, "a*": -1, "b*": 8, "C*": 8}, "sunlight_absorbed_by_an_opaque_piece_percent": 29, "daylight_through_a_10_nm_film_percent": 35, "width_of_hyperbolic_range_eV": 0.0, "absorption_of_a_small_sphere_in_water_um2_per_um3": {"400 to 700 nm": 30, "700 to 1350 nm": 4.0}, "mean_interband_ε2_from_800_to_2500_nm": 42}, "structure": {"cell": {"a": 4.544, "c": 10.991}, "sites": [["Sr", "2g", 0, 0.5, 0.2436], ["Ag", "1a", 0, 0, 0], ["Ag", "1b", 0.5, 0.5, 0], ["Ag", "2g", 0, 0.5, 0.6458], ["Ga", "1c", 0.5, 0.5, 0.5], ["Ga", "2g", 0, 0.5, 0.8808], ["Sn", "1d", 0, 0, 0.5]], "relaxed_in": "r²SCAN", "starting_structure": "a calculated one from the Alexandria database"}, "ground_state": {"method": "r²SCAN", "program": "dft", "energy_above_hull_meV_per_atom": 68, "magnetic_order": "none"}, "notes_on_the_results": {"notes": ["The free electrons' plasma energy is 4.97 eV (5.9 across c and 2.1 along c). The plasmon is given for light polarised across c, where the crystal conducts best. With the transitions between bands, the lowest plasmon lies at 11.36 eV, where that polarisation's ε₁ rises through zero and ε₂, with the free electrons' part, is 0.89. By axis, the lowest plasmons are: none under 8 eV across c and 3.03 eV (a zero at 0.13 eV is too damped) along c.", "Up to 8 eV, the mean ε₂ of the transitions between bands has a local peak of 7.0 at 3.6 eV. For light polarised across c, the ε₂ of the transitions between bands is already over 1 at 0.3 eV, the lowest energy that is looked at, so no onset is given. A clear window, in which it stays under 1 just above the plasmon, is looked for only where the plasmon lies under 5 eV.", "At 633 nm, depending on the polarisation, it reflects 73% across c and 70% along c, a contrast of 3 points.", "Between 0.5 and 5 eV, a small sphere of it in water absorbs with its most prominent peak at 2.90 eV, where its cross-section for each volume is 63 μm² per μm³ and ε is −2.3 + 3.5i for the polarisation that absorbs most. By 5 eV that cross-section has risen further, to 91. The sphere's plasmon needs ε₁ near −3.5 and a small ε₂.", "From 3.03 eV to 3.61 eV, ε₁ is negative for one polarisation and positive for another, and that is the widest of several such stretches. But to count as hyperbolic it has to be larger in size than ε₂ in both, and no such range is 0.05 eV wide. Within that stretch it comes nearest at 3.16 eV, where ε is −2.3 + 5.9i across c and 1.6 + 5.5i along c."]}, "run_times": {"this_property": ["r²SCAN single point with independent-particle optics (10 atoms, 256 k-points, 128-point k-mesh for the optics, 152 bands, k·p interpolation between the k-points): 2.0 min on 4 vCPUs (AMD EPYC)."]}}